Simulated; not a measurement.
{"formula": "C8H4N4S2", "space_group": "P2_1/c", "property": "Bader charges", "method": {"name": "r²SCAN+rVV10, with Bader's analysis of the density", "program": "our DFT code", "known_error": "In our tests on over 100 crystals, our DFT code's and VASP's mean charges of an element differed by 0.01 e in the median, and by about 0.3 e at most, in perchlorates, where our DFT code's match a calculation with all the electrons."}, "notes": ["Sites are numbered by element in the order of the structure's list, and are given only where an element's atoms differ by 0.05 e or more.", "A Bader charge is not an oxidation state: in a salt it's usually smaller, and in an alloy it also counts how the atoms share the space.", "Our own script averages the atoms' charges, and gives any maximum of the density on a bond between two like atoms of a non-metal or metalloid to those atoms."], "caution": "The crystal's structure or ground state is in some doubt; see the notes after the results.", "values": {"mean_charges_e": {"C": 0.53, "H": 0.1, "N": -1.26, "S": 0.22}, "charges_of_unlike_sites_e": {"C1": 0.56, "C2": 0.49, "C3": 0.5, "C4": 0.57}, "mean_basin_volumes_Å3": {"C": 8.8, "H": 6.4, "N": 15.8, "S": 24.3}}, "structure": {"cell": {"a": 3.836, "b": 7.757, "c": 14.121, "beta": 98.11}, "sites": [["C", "4e", 0.089, 0.1487, 0.184], ["C", "4e", 0.1021, 0.1074, 0.5943], ["C", "4e", 0.1194, 0.6878, 0.9806], ["C", "4e", 0.1375, 0.5715, 0.3888], ["H", "4e", 0.1796, 0.0811, 0.25], ["H", "4e", 0.2404, 0.0574, 0.8821], ["N", "4e", 0.2043, 0.1903, 0.6757], ["N", "4e", 0.2406, 0.6545, 0.4706], ["S", "4e", 0.2713, 0.6034, 0.0946]], "relaxed_in": "r²SCAN+rVV10", "starting_structure": "a measured one from the Crystallography Open Database"}, "ground_state": {"method": "r²SCAN+rVV10", "program": "our DFT code", "energy_above_hull_meV_per_atom": 298, "magnetic_order": "none"}, "notes_on_the_results": {"notes": ["The remaining notes are on the crystal's structure and ground state.", "In our tests on crystals of molecules, so narrow a gap in r²SCAN+rVV10 was typically 25 to 40% narrower than HSE06's, which may itself be too narrow."]}, "run_times": {"this_property": ["Our DFT code, r²SCAN+rVV10 single point with Bader charges (36 atoms, 96 k-points): 24 s on 16 vCPUs (Intel Xeon)."]}}